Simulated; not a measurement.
{"formula": "BeSe", "space_group": "F-43m", "property": "relaxed structure and ground state", "method": {"name": "vdW-DF-cx", "program": "VASP 6.6.1", "in_general": "The crystal is relaxed with density functional theory in VASP, a plane-wave PAW code, using vdW-DF-cx, a nonlocal van der Waals functional, with spin. DFT starts from a learned potential's guess (PET-MAD or PET-OMat) where that lies near the starting structure, and from the starting structure too where the guess goes far. A few collinear magnetic orders are tried wherever a moment survives, and the relaxation keeps the starting symmetry unless such an order lowers it. All this is at 0 K, for perfectly ordered crystals, without zero-point energy, spin–orbit coupling or a Hubbard U. VASP gives the energies, forces and stresses, and our own optimiser moves the atoms and the cell, with the stress corrected for the finite cutoff."}, "values": {"volume_Å3_per_atom": 17.22, "density_g_per_cm3": 4.24, "formation_energy_eV_per_atom": -0.83, "band_gap_eV": 2.59, "least_direct_gap_eV": 4.22, "magnetic_order": "none"}, "structure": {"cell": {"a": 5.165}, "sites": [["Be", "4a", 0, 0, 0], ["Se", "4c", 0.25, 0.25, 0.25]], "relaxed_in": "vdW-DF-cx", "starting_structure": "a calculated one from the Materials Project", "before_relaxation": {"space_group": "F-43m", "cell": {"a": 5.168}, "sites": [["Be", "4a", 0, 0, 0], ["Se", "4c", 0.25, 0.25, 0.25]]}}, "notes_on_the_results": {"notes": ["Relaxed BeSe: space group F-43m, 2 atoms in the primitive cell, 17.22 Å³ per atom, 4.24 g/cm³", "Neighbours: Be has 4 Se at 2.24 Å [BeSe₄ tetrahedron]. Se has 4 Be at 2.24 Å. The shortest Be–Be distance is 3.65 Å.", "Formation energy: −0.830 eV per atom, from hcp Be (space group P6_3/mmc) and trigonal Se (space group P3_121).", "Magnetism: no moments survive from a start with parallel spins.", "Band gap (vdW-DF-cx): 2.59 eV, indirect, from Γ to X. The least direct gap is 4.22 eV, at Γ."]}, "run_times": {"this_calculation": ["VASP, vdW-DF-cx single point, 2 runs (2 atoms): 6 s (8×8×8 k-mesh) and 9 s (5×5×5 k-mesh, spin-polarised, light settings) on 16 vCPUs.", "The learned potential PET-OMat, finite-difference Hessian to precondition DFT's relaxation (2 atoms): 8 s on 4 vCPUs (AMD EPYC).", "VASP, vdW-DF-cx relaxation (2 atoms, 5×5×5 k-mesh, 3 steps): 12 s on 16 vCPUs (Intel Xeon).", "VASP, vdW-DF-cx single point with band energies (2 atoms, 7×7×7 k-mesh, bands at 79 k-points): 14 s on 16 vCPUs (Intel Xeon).", "Together these used 11 vCPU-minutes."]}}